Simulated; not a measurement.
{"formula": "AgSn2Te4", "space_group": "R-3m", "property": "electric field gradients and quadrupole couplings", "method": {"name": "r²SCAN+rVV10", "program": "dft", "known_error": "In our tests on 74 crystals, 83 quadrupole couplings of various elements lay typically 10% from the measured ones, and within 25% four times in five, though small ones can be far off."}, "notes": ["The gradients are for atoms at rest. Vzz is the tensor's principal value of largest size. A site's number counts its element's sites in the structure's order.", "Spin–orbit coupling is left out, which can move the gradients at and beside Sn and Te. In our tests it moved some heavy elements' by next to nothing, and Bi's in Bi₂Se₃ by over half."], "caution": "Some of these results are doubtful; see the notes after them.", "structure": {"cell": {"a": 4.207, "c": 40.416}, "sites": [["Ag", "3a", 0, 0, 0], ["Sn", "6c", 0, 0, 0.4207], ["Te", "6c", 0, 0, 0.1286], ["Te", "6c", 0, 0, 0.2929]], "relaxed_in": "r²SCAN+rVV10", "starting_structure": "a calculated one from the Alexandria database"}, "values": {"sites": {"Ag": {"Vzz_1e21_V_per_m2": 1.06, "asymmetry": 0.0, "Vzz_axis": "along c"}, "Sn": {"Vzz_1e21_V_per_m2": -0.29, "asymmetry": 0.0}, "Te1": {"Vzz_1e21_V_per_m2": -3.43, "asymmetry": 0.0}, "Te2": {"Vzz_1e21_V_per_m2": null}}}, "ground_state": {"method": "r²SCAN+rVV10", "program": "dft", "energy_above_hull_meV_per_atom": 4, "magnetic_order": "none"}, "notes_on_the_results": {"notes": ["In 10²¹ V/m², Vzz comes out as +0.43 (asymmetry 0.00) at Te2. That isn't given as a value, since it changes much with the k-points.", "At Ag, a coarser mesh of k-points changes the gradient by 10%.", "By Löwdin's projections, Ag's d orbitals hold 9.83 electrons, and dxy + dx²−y² − (dxz + dyz)/2 − dz² is +0.01, with z along the axis of Vzz. These counts move charge from anions to cations, so they compare only between sites with like neighbours, and to about 0.03 electron. A positive imbalance makes Vzz more positive, but uneven p orbitals, which aren't counted, often outweigh it.", "At Sn and Te1, a coarser mesh of k-points may change the gradient by up to a quarter, or by 0.04 × 10²¹ V/m² where it is small."]}, "run_times": {"this_property": ["r²SCAN+rVV10 single point with electric field gradients, 2 runs (7 atoms): 10 s (1,024 k-points) and 14 s (2,000 k-points) on 16 vCPUs (AMD EPYC).", "r²SCAN+rVV10 single point (7 atoms, 432 k-points): 24 s on 4 vCPUs (AMD EPYC).", "Together these used 8.0 vCPU-minutes."]}}